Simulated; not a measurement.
{"formula": "Ba6BiB3S12", "space_group": "P2_1/c", "property": "relaxed structure and ground state", "method": {"name": "BLYP", "program": "dft", "in_general": "The crystal is relaxed with density functional theory in a plane-wave PAW code, using BLYP, a GGA functional, with spin. DFT starts from a learned potential's guess (PET-MAD or PET-OMat) where that lies near the starting structure, and from the starting structure too where the guess goes far. A few collinear magnetic orders are tried wherever a moment survives, and the relaxation keeps the starting symmetry unless such an order lowers it. All this is at 0 K, for perfectly ordered crystals, without zero-point energy, spin–orbit coupling, a Hubbard U or long-range dispersion forces.", "caveats": ["Spin–orbit coupling, which is left out, may narrow this gap. In our tests on 266 insulators with bismuth, pooled over methods from PBE and r²SCAN to hybrids and G₀W₀, it took 0.45 eV off the gap in the median, and up to 1.7."]}, "structure": {"cell": {"a": 13.431, "b": 21.71, "c": 8.853, "beta": 102.7}, "sites": [["Ba", "4e", 0.0118, 0.1552, 0.3525], ["Ba", "4e", 0.1051, 0.6321, 0.6649], ["Ba", "4e", 0.2599, 0.0792, 0.0564], ["Ba", "4e", 0.2623, 0.0059, 0.5559], ["Ba", "4e", 0.3766, 0.6401, 0.413], ["Ba", "4e", 0.4971, 0.6618, 0.9525], ["Bi", "4e", 0.2557, 0.2541, 0.7287], ["B", "4e", 0.0565, 0.0079, 0.766], ["B", "4e", 0.251, 0.7223, 0.0261], ["B", "4e", 0.4759, 0.5258, 0.7361], ["S", "4e", 0.0772, 0.0136, 0.2474], ["S", "4e", 0.094, 0.0846, 0.7077], ["S", "4e", 0.0907, 0.207, 0.0313], ["S", "4e", 0.1707, 0.7222, 0.4018], ["S", "4e", 0.1577, 0.5475, 0.3467], ["S", "4e", 0.2131, 0.641, 0.0259], ["S", "4e", 0.2611, 0.1449, 0.3972], ["S", "4e", 0.3459, 0.5534, 0.7341], ["S", "4e", 0.3749, 0.7537, 0.6482], ["S", "4e", 0.3882, 0.2069, 0.0729], ["S", "4e", 0.4311, 0.0804, 0.8122], ["S", "4e", 0.4877, 0.5535, 0.2066]], "relaxed_in": "BLYP", "starting_structure": "a measured one from the Crystallography Open Database", "before_relaxation": {"space_group": "P2_1/c", "cell": {"a": 12.946, "b": 21.17, "c": 8.421, "beta": 101.69}, "sites": [["Ba", "4e", 0.0121, 0.1581, 0.3697], ["Ba", "4e", 0.1096, 0.6322, 0.659], ["Ba", "4e", 0.2637, 0.0824, 0.0614], ["Ba", "4e", 0.2684, 0.012, 0.5496], ["Ba", "4e", 0.369, 0.6377, 0.4052], ["Ba", "4e", 0.4862, 0.6665, 0.9697], ["Bi", "4e", 0.26, 0.247, 0.738], ["B", "4e", 0.057, 0.0057, 0.7698], ["B", "4e", 0.2371, 0.7207, 0.0279], ["B", "4e", 0.472, 0.5306, 0.7349], ["S", "4e", 0.0785, 0.0187, 0.2383], ["S", "4e", 0.0923, 0.0848, 0.7096], ["S", "4e", 0.1096, 0.2049, 0.0266], ["S", "4e", 0.135, 0.7372, 0.3934], ["S", "4e", 0.1645, 0.5486, 0.3459], ["S", "4e", 0.2303, 0.6353, 0.0316], ["S", "4e", 0.2629, 0.1525, 0.4189], ["S", "4e", 0.3371, 0.5563, 0.7297], ["S", "4e", 0.3468, 0.74, 0.659], ["S", "4e", 0.4086, 0.206, 0.1158], ["S", "4e", 0.4334, 0.0874, 0.8146], ["S", "4e", 0.4934, 0.5497, 0.2036]]}}, "values": {"volume_Å3_per_atom": 28.62, "density_g_per_cm3": 3.82, "formation_energy_eV_per_atom": -1.497, "band_gap_eV": 2.48, "least_direct_gap_eV": 2.48, "magnetic_order": "none"}, "measured": ["The calculation began from the structure of COD 4342933 (Li et al., Inorganic Chemistry, 2015, doi:10.1021/acs.inorgchem.5b00189)."], "notes_on_the_results": {"notes": ["Relaxed Ba₆BiB₃S₁₂: space group P2_1/c, 88 atoms in the primitive cell, 28.62 Å³ per atom, 3.82 g/cm³", "Neighbours: Ba1 and Ba2 have 8 S at 3.21 to 3.79 Å [more S from 4.51 Å]. Ba3 has 9 S at 3.25 to 3.62 Å. Ba4 has 8 S at 3.26 to 3.53 Å. Ba5 has 9 S at 3.21 to 3.64 Å. Ba6 has 7 S at 3.21 to 3.46 Å [1 more S at 4.03 Å]. Bi has 4 S (1 at 2.62, 2 at 2.64 and 1 at 3.33 Å) [BiS₃ trigonal pyramid; 1 more S at 3.78 Å]. B1, B2 and B3 have 3 S at 1.82 to 1.85 Å. S1, S2, S6, S9, S11 and S12 have 1 B at 1.83 to 1.85 Å and 4 Ba at 3.21 to 3.64 Å. S3 and S7 have 1 Bi at 2.64 Å and 4 Ba at 3.25 to 3.56 Å. S4 has 1 B at 1.82 Å and 4 Ba (3 at 3.27 to 3.31 and 1 at 3.79 Å). S5 and S8 have 1 B at 1.84 Å and 5 Ba at 3.36 to 3.59 Å. S10 has 2 Bi at 2.62 and 3.33 Å and 3 Ba (1 at 3.25, 1 at 3.27 and 1 at 3.45 Å). The shortest Ba–B distance is 3.50 Å and Ba–Bi 3.93 Å.", "DFT ends in this structure both from the starting structure and from a learned potential's guess.", "Formation energy: −1.497 eV per atom, from bcc Ba (space group Im-3m), rhombohedral Bi (space group R-3m), α-rhombohedral B (space group R-3m) and orthorhombic S₈ (space group Fddd).", "Magnetism: no moments survive from a start with parallel spins.", "Band gap (BLYP): 2.48 eV, direct, at a point near k = (0.33, 0, 0.37). The valence bands are as high at the zone-boundary point k = (0.5, 0, 0), to within 0.01 eV. Spin–orbit coupling, which is left out, may narrow this gap. In our tests on 266 insulators with bismuth, pooled over methods from PBE and r²SCAN to hybrids and G₀W₀, it took 0.45 eV off the gap in the median, and up to 1.7. Here k is in the reciprocal axes of the conventional cell."]}, "run_times": {"this_calculation": ["The learned potential PET-MAD, first guess at the structure, which DFT may not use (88 atoms): 37 s on 4 vCPUs (AMD EPYC).", "BLYP single point, 3 runs (88 atoms): from 48 s to 95 s (both of those: 6 k-points, spin-polarised) on 16 vCPUs (Intel Xeon), summing to 3.8 min.", "BLYP relaxation, 2 runs (88 atoms): 53 s (4 k-points, 7 steps) and 66 s (6 k-points, 8 steps) on 16 vCPUs (Intel Xeon).", "BLYP single point with band energies, 2 runs (88 atoms, 6 k-points): 89 s (bands at 44 k-points) and 1.8 min (bands at 47 k-points) on 16 vCPUs (AMD EPYC).", "Together these used 2.5 vCPU-hours."]}}